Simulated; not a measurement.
{"formula": "Sc5InGa3", "space_group": "P6_3/mcm", "property": "electric field gradients and quadrupole couplings", "method": {"name": "r²SCAN", "program": "dft", "known_error": "In our tests on 74 crystals, none a known magnet or with a U, 83 quadrupole couplings lay typically 10% from the measured ones, but small ones can be far off, and in four salts with nearly degenerate d orbitals Fe's Mössbauer splittings were mostly 1.6 to 3 times too large."}, "notes": ["The gradients are for atoms at rest. Vzz is the tensor's principal value of largest size. A coupling is the size of eQVzz/h, for the isotope's tabulated quadrupole moment Q (Stone, IAEA, INDC(NDS)-0833, 2021). A site's number counts its element's sites in the structure's order.", "Spin–orbit coupling is left out, which can move the gradients at and beside In. In our tests it moved some heavy elements' by next to nothing, and Bi's in Bi₂Se₃ by over half.", "The gradients are those of the magnetic state, whose order, uneven filling of the orbitals or slight distortion can give a site a gradient or an asymmetry that the structure's symmetry forbids. Where it makes a site's atoms differ, the largest is given. An NQR line leaves out the hyperfine field of that order, which would split it."], "caution": "Some of these results are doubtful; see the notes after them.", "values": {"sites": {"Sc1": {"Vzz_1e21_V_per_m2": -0.59, "asymmetry": 0.0, "isotope": "45Sc", "quadrupole_coupling_size_MHz": 3.14, "highest_NQR_line_MHz": 0.673}, "Sc2": {"Vzz_1e21_V_per_m2": -1.48, "asymmetry": 0.34, "isotope": "45Sc", "quadrupole_coupling_size_MHz": 7.9, "highest_NQR_line_MHz": 1.67}, "In": {"Vzz_1e21_V_per_m2": -1.24, "asymmetry": 0.0, "isotope": "115In", "quadrupole_coupling_size_MHz": 23.1, "highest_NQR_line_MHz": 3.85}, "Ga": {"Vzz_1e21_V_per_m2": -5.52, "asymmetry": 0.01, "Vzz_axis": "at right angles to c", "isotope": "69Ga", "quadrupole_coupling_size_MHz": 22.8, "highest_NQR_line_MHz": 11.4}}}, "structure": {"cell": {"a": 8.37, "c": 6.059}, "sites": [["Sc", "4d", "1/3", "2/3", 0], ["Sc", "6g", 0.3015, 0, 0.25], ["In", "2b", 0, 0, 0], ["Ga", "6g", 0.6318, 0, 0.25]], "relaxed_in": "r²SCAN", "starting_structure": "a calculated one from the Alexandria database"}, "ground_state": {"method": "r²SCAN", "program": "dft", "energy_above_hull_meV_per_atom": 74, "magnetic_order": "ferromagnetic", "kind_of_order_is_decided_in_this_method": false}, "notes_on_the_results": {"notes": ["Among the atoms of Ga, Vzz lies along 3 different directions.", "By Löwdin's projections, Ga's p orbital along the axis of Vzz holds 1.06 electrons, and the two across it 0.85 each on average. These counts move charge from anions to cations, so they compare only between sites with like neighbours, and to about 0.03 electron. In our tests such counts followed large changes of a gradient, but not always those of about 10%.", "At Sc1, Sc2 and In, a coarser mesh of k-points may change the gradient by up to a quarter, or by 0.04 × 10²¹ V/m² where it is small.", "The remaining notes are on the crystal's structure and ground state.", "The magnetic order is undecided, since the lowest states are too close to rank with confidence. DFT often gives a metal weak moments that the real one lacks, so this one's may not be real."]}, "run_times": {"this_property": ["r²SCAN single point with electric field gradients, 2 runs (18 atoms, spin-polarised): 36 s (288 k-points) and 71 s (704 k-points) on 16 vCPUs (AMD EPYC).", "r²SCAN single point (18 atoms, 288 k-points, spin-polarised): 44 s on 16 vCPUs (AMD EPYC).", "Together these used 40 vCPU-minutes."]}}